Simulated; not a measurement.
{"formula": "Hf6C2ON3", "space_group": "C2/m", "property": "orbital make-up of the electronic states", "method": {"name": "r²SCAN, with Löwdin's projections of the states", "program": "our DFT code", "known_error": "In our tests on 61 crystals, our DFT code and VASP agreed within 0.05 eV on a centre and 1 point on a share nine times in ten, but another choice of orbitals often changes a share by 10 to 60% of itself, and typically moves a centre by 0.1 eV, or by 0.3 for an early metal's d and 0.7 for a metal's p."}, "notes": ["Our DFT code projects the states on free atoms' orbitals, made orthogonal by Löwdin's method, and our own script averages over energy, so counts and shares are approximate.", "A shell's centre is the mean energy of the middle 80% of its filled states, over all its element's atoms, and its marks are the means around their 10% and 90% points. Its count includes its share of the bonds, so a formally empty shell has one too.", "What a shell has below the lowest energy that is counted, as in the 2s bands of N, O and F, is left out, so its count can be short.", "Energies are from the Fermi level, and states are counted down to −12 eV. A shell may have gaps between its marks, so its centre is a mean and needn't be a level. Weight in a distant band can pull a mark far out, and the centre too.", "Densities of states are of both spins, and are converged to about 5%, except beside narrow peaks and in dips. Those at the Fermi level are averaged over about 0.1 eV, so beside a steep edge they take in its tail.", "The rest of the states lies in shells that aren't named, such as most elements' outer s, or in no orbital, as between the atoms. Most metals' empty p shells aren't projected on, so their neighbours' counts and shares take in part of that weight.", "These states are calculated without spin–orbit coupling, which would split Hf 5d."], "values": {"filled_shells": {"Hf 5d": {"electrons_per_atom": 2.5, "centre_eV": -4.48, "lower_mark_eV": -8.1, "upper_mark_eV": -0.7}, "C 2p": {"electrons_per_atom": 3.4, "centre_eV": -4.27, "lower_mark_eV": -6.3, "upper_mark_eV": -3.0}, "O 2p": {"electrons_per_atom": 4.9, "centre_eV": -7.11, "lower_mark_eV": -8.1, "upper_mark_eV": -4.9}, "N 2p": {"electrons_per_atom": 4.1, "centre_eV": -5.7, "lower_mark_eV": -7.2, "upper_mark_eV": -3.8}}, "states_at_the_fermi_level_per_eV_per_atom": 0.21, "mean_states_per_eV_per_atom_in_ranges_from_the_fermi_level": {"−1.5 to 0 eV": 0.2, "−0.3 to 0 eV": 0.22, "0 to 0.3 eV": 0.21, "0 to 1.5 eV": 0.31}, "shares_at_the_fermi_level_percent": {"Hf 5d": 81, "N 2p": 8, "C 2p": 5, "O 2p": 2, "the rest": 4}, "states_at_the_fermi_level_per_eV_per_atom_of_its_element": {"Hf 5d": 0.34, "C 2p": 0.062, "O 2p": 0.059, "N 2p": 0.069}}, "structure": {"cell": {"a": 5.612, "b": 9.713, "c": 5.595, "beta": 109.72}, "sites": [["Hf", "4i", 0.2657, 0, 0.7412], ["Hf", "8j", 0.2423, 0.325, 0.7527], ["C", "4g", 0, 0.3345, 0], ["O", "2a", 0, 0, 0], ["N", "2d", 0, 0.5, 0.5], ["N", "4h", 0, 0.1663, 0.5]], "relaxed_in": "r²SCAN", "starting_structure": "a calculated one from the Alexandria database"}, "ground_state": {"method": "r²SCAN", "program": "our DFT code", "energy_above_hull_meV_per_atom": 63, "magnetic_order": "none"}, "notes_on_the_results": {"notes": ["Within 1.5 eV of the Fermi level the density of states, per eV and atom and averaged over about 0.1 eV, is highest (0.39) at the upper end of that range. Within 1.5 eV of the Fermi level it is lowest (0.15) at the lower end of that range."]}, "run_times": {"this_property": ["Our DFT code, r²SCAN single point with density of states (12 atoms, 448 k-points, 2,548-point k-mesh for the density of states): 52 s on 16 vCPUs (AMD EPYC)."]}}